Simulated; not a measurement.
{"series": "Atoms on an inner site of N, in monolayer WSi₂N₄", "what_changes": "what is put in", "about": "These values are gathered from the members' own records, and the series may have further members that aren't given here. A pair of members is compared in the methods that have both. The methods disagree on it if two put it in opposite orders, each by more than any stated margin, and it's otherwise too close to tell if one is within that margin. Signs are counted likewise. A percentage is null where the mean size is within the margin. Agreement between methods doesn't show that they're right.", "quantities": [{"quantity": "the neutral defect's formation energy, with every element from its own phase, in eV", "methods_and_checks": ["Plane-wave DFT, of single defects or pairs in free-standing monolayers, in cells of 72 to 252 sites at Γ, with no spin–orbit coupling. Each charge's lowest shape and spin was searched for, and charged cells are corrected to a lone defect. HSE06, r²SCAN+rVV10 and rev-vdW-DF2 are relaxed on their own lattices. The screened hybrid, whose exact exchange follows the sheet's screening, is a single point on HSE06's structure. X_Y is X on a site of Y, v a vacancy, ad an adatom and i an interstitial. The levels missed their lab check, by about 15% of the gap against 12 that were measured on substrates, and ordered those no better than chance. HSE06's type of doping was right in 24 of 26 cases. No formation energy was checked against a measurement."], "members": [{"member": "v_N(inner)", "note": "At the charge 0, r²SCAN+rVV10 has another shape or spin than HSE06, and rev-vdW-DF2 starts from that.", "HSE06": 4.62, "r²SCAN+rVV10": 4.85, "rev-vdW-DF2": 4.64}, {"member": "C_N(inner)", "note": "A carrier spreads over the cell, so this value depends on the cell's size. In r²SCAN+rVV10 it moves by +0.10 eV from Γ to the zone's boundary.", "HSE06": 3.02, "r²SCAN+rVV10": 3.06, "rev-vdW-DF2": 2.86}, {"member": "O_N(inner)", "HSE06": 0.07, "r²SCAN+rVV10": -0.14, "rev-vdW-DF2": -0.14}, {"member": "F_N(inner)", "HSE06": 1.52, "r²SCAN+rVV10": 1.3, "rev-vdW-DF2": 1.14}, {"member": "Si_N(inner)", "note": "At the charge 0 the same atoms were 0.8 eV lower as another defect, in HSE06, which isn't counted.", "HSE06": 7.35, "r²SCAN+rVV10": 7.58, "rev-vdW-DF2": 6.99}, {"member": "P_N(inner)", "HSE06": 3.77, "r²SCAN+rVV10": 4.09, "rev-vdW-DF2": 3.78}, {"member": "S_N(inner)", "HSE06": 3.33, "r²SCAN+rVV10": 3.46, "rev-vdW-DF2": 3.21}, {"member": "Se_N(inner)", "HSE06": 4.98, "r²SCAN+rVV10": 5.17, "rev-vdW-DF2": 4.89}, {"member": "Te_N(inner)", "HSE06": 8.68, "r²SCAN+rVV10": 8.95, "rev-vdW-DF2": 8.35}, {"member": "W_N(inner)", "HSE06": 8.45, "r²SCAN+rVV10": 8.83, "rev-vdW-DF2": 8.12}], "agreement": {"margin": 0.1, "all methods": {"on_each_member's_sign": {"agree": 9, "disagree": 0, "too_close_to_tell": 1}, "on_each_pair's_order": {"agree": 45, "disagree": 0}}, "r²SCAN+rVV10 against HSE06": {"on_each_member's_sign": {"agree": 9, "disagree": 0, "too_close_to_tell": 1}, "on_each_pair's_order": {"agree": 45, "disagree": 0}, "mean_difference": 0.136, "mean_absolute_difference_as_percent_of_the_mean_size": 4.8, "mean_absolute_difference_in_changes_between_members_as_percent_of_their_mean_size": 6.9}, "rev-vdW-DF2 against HSE06": {"on_each_member's_sign": {"agree": 9, "disagree": 0, "too_close_to_tell": 1}, "on_each_pair's_order": {"agree": 45, "disagree": 0}, "mean_difference": -0.195, "mean_absolute_difference_as_percent_of_the_mean_size": 4.4, "mean_absolute_difference_in_changes_between_members_as_percent_of_their_mean_size": 5.3}}}, {"quantity": "the (+1/0) level, in eV above the middle of each method's own gap", "methods_and_checks": ["Plane-wave DFT, of single defects or pairs in free-standing monolayers, in cells of 72 to 252 sites at Γ, with no spin–orbit coupling. Each charge's lowest shape and spin was searched for, and charged cells are corrected to a lone defect. HSE06, r²SCAN+rVV10 and rev-vdW-DF2 are relaxed on their own lattices. The screened hybrid, whose exact exchange follows the sheet's screening, is a single point on HSE06's structure. X_Y is X on a site of Y, v a vacancy, ad an adatom and i an interstitial. The levels missed their lab check, by about 15% of the gap against 12 that were measured on substrates, and ordered those no better than chance. HSE06's type of doping was right in 24 of 26 cases. No formation energy was checked against a measurement."], "members": [{"member": "v_N(inner)", "note": "HSE06's gap is 2.64 eV. At the charge 0, r²SCAN+rVV10 has another shape or spin than HSE06, and rev-vdW-DF2 starts from that.", "HSE06": -0.38, "screened hybrid": -0.36, "r²SCAN+rVV10": -0.5, "rev-vdW-DF2": -0.4}, {"member": "C_N(inner)", "note": "No such level was found in or near the gap."}, {"member": "O_N(inner)", "note": "HSE06's gap is 2.64 eV. In HSE06 the charge 0 is never the lowest (negative U).", "HSE06": 0.57, "screened hybrid": 0.53, "r²SCAN+rVV10": 0.4, "rev-vdW-DF2": 0.37}, {"member": "F_N(inner)", "note": "HSE06's gap is 2.64 eV.", "HSE06": -0.42, "screened hybrid": -0.29, "r²SCAN+rVV10": -0.42, "rev-vdW-DF2": -0.71}, {"member": "Si_N(inner)", "note": "No such level was found in or near the gap."}, {"member": "P_N(inner)", "note": "No such level was found in or near the gap."}, {"member": "S_N(inner)", "note": "HSE06's gap is 2.64 eV.", "HSE06": -0.37, "screened hybrid": -0.42, "r²SCAN+rVV10": -0.52, "rev-vdW-DF2": -0.52}, {"member": "Se_N(inner)", "note": "HSE06's gap is 2.64 eV.", "HSE06": -0.87, "screened hybrid": -0.92, "r²SCAN+rVV10": -1.01, "rev-vdW-DF2": -1.0}, {"member": "Te_N(inner)", "note": "HSE06's gap is 2.64 eV. At the charge +1 the carrier is lower when spread over the cell in r²SCAN+rVV10, where a higher state that holds it is counted.", "HSE06": -1.47, "screened hybrid": -1.53, "r²SCAN+rVV10": -1.6, "rev-vdW-DF2": -1.54}, {"member": "W_N(inner)", "note": "HSE06's gap is 2.64 eV.", "HSE06": -0.93, "screened hybrid": -0.92, "r²SCAN+rVV10": -0.93, "rev-vdW-DF2": -0.85}], "agreement": {"margin": 0.1, "all methods": {"on_each_member's_sign": {"agree": 7, "disagree": 0}, "on_each_pair's_order": {"agree": 17, "disagree": 1, "too_close_to_tell": 3}}, "screened hybrid against HSE06": {"on_each_member's_sign": {"agree": 7, "disagree": 0}, "on_each_pair's_order": {"agree": 17, "disagree": 0, "too_close_to_tell": 4}, "mean_difference": -0.00571, "mean_absolute_difference_as_percent_of_the_mean_size": 7.2, "mean_absolute_difference_in_changes_between_members_as_percent_of_their_mean_size": 10.0}, "r²SCAN+rVV10 against HSE06": {"on_each_member's_sign": {"agree": 7, "disagree": 0}, "on_each_pair's_order": {"agree": 17, "disagree": 0, "too_close_to_tell": 4}, "mean_difference": -0.101, "mean_absolute_difference_as_percent_of_the_mean_size": 14.2, "mean_absolute_difference_in_changes_between_members_as_percent_of_their_mean_size": 10.7}, "rev-vdW-DF2 against HSE06": {"on_each_member's_sign": {"agree": 7, "disagree": 0}, "on_each_pair's_order": {"agree": 17, "disagree": 0, "too_close_to_tell": 4}, "mean_difference": -0.111, "mean_absolute_difference_as_percent_of_the_mean_size": 18.8, "mean_absolute_difference_in_changes_between_members_as_percent_of_their_mean_size": 20.1}}}, {"quantity": "the (0/-1) level, in eV above the middle of each method's own gap", "methods_and_checks": ["Plane-wave DFT, of single defects or pairs in free-standing monolayers, in cells of 72 to 252 sites at Γ, with no spin–orbit coupling. Each charge's lowest shape and spin was searched for, and charged cells are corrected to a lone defect. HSE06, r²SCAN+rVV10 and rev-vdW-DF2 are relaxed on their own lattices. The screened hybrid, whose exact exchange follows the sheet's screening, is a single point on HSE06's structure. X_Y is X on a site of Y, v a vacancy, ad an adatom and i an interstitial. The levels missed their lab check, by about 15% of the gap against 12 that were measured on substrates, and ordered those no better than chance. HSE06's type of doping was right in 24 of 26 cases. No formation energy was checked against a measurement."], "members": [{"member": "v_N(inner)", "note": "HSE06's gap is 2.64 eV. At the charge 0, r²SCAN+rVV10 has another shape or spin than HSE06, and rev-vdW-DF2 starts from that.", "HSE06": 0.38, "screened hybrid": 0.38, "r²SCAN+rVV10": 0.41, "rev-vdW-DF2": 0.36}, {"member": "C_N(inner)", "note": "HSE06's gap is 2.64 eV. A carrier spreads over the cell, so this is a shallow, band-like level whose depth is mostly set by the cell's size, above all in the screened hybrid. In r²SCAN+rVV10 it moves by -0.10 eV from Γ to the zone's boundary.", "HSE06": -0.81, "screened hybrid": -0.76, "r²SCAN+rVV10": -0.69, "rev-vdW-DF2": -0.62}, {"member": "O_N(inner)", "note": "HSE06's gap is 2.64 eV. In HSE06 the charge 0 is never the lowest (negative U).", "HSE06": 0.53, "screened hybrid": 0.65, "r²SCAN+rVV10": 0.51, "rev-vdW-DF2": 0.22}, {"member": "F_N(inner)", "note": "HSE06's gap is 2.64 eV.", "HSE06": 1.08, "screened hybrid": 1.12, "r²SCAN+rVV10": 1.06, "rev-vdW-DF2": 1.02}, {"member": "Si_N(inner)", "note": "HSE06's gap is 2.64 eV. At the charge 0 the same atoms were 0.8 eV lower as another defect, in HSE06, which isn't counted. At the charge -1 the same atoms were 0.2 eV lower as another defect, in r²SCAN+rVV10's rough search, which isn't counted.", "HSE06": -0.73, "screened hybrid": -0.67, "r²SCAN+rVV10": -0.68, "rev-vdW-DF2": -0.63}, {"member": "P_N(inner)", "note": "HSE06's gap is 2.64 eV.", "HSE06": 1.06, "screened hybrid": 1.0, "r²SCAN+rVV10": 0.89, "rev-vdW-DF2": 0.89}, {"member": "S_N(inner)", "note": "HSE06's gap is 2.64 eV.", "HSE06": 0.22, "screened hybrid": 0.34, "r²SCAN+rVV10": 0.2, "rev-vdW-DF2": -0.1}, {"member": "Se_N(inner)", "note": "HSE06's gap is 2.64 eV.", "HSE06": -0.01, "screened hybrid": 0.12, "r²SCAN+rVV10": -0.01, "rev-vdW-DF2": -0.32}, {"member": "Te_N(inner)", "note": "HSE06's gap is 2.64 eV.", "HSE06": -0.41, "screened hybrid": -0.28, "r²SCAN+rVV10": -0.4, "rev-vdW-DF2": -0.71}, {"member": "W_N(inner)", "note": "HSE06's gap is 2.64 eV.", "HSE06": 0.55, "screened hybrid": 0.61, "r²SCAN+rVV10": 0.5, "rev-vdW-DF2": 0.35}], "agreement": {"margin": 0.1, "all methods": {"on_each_member's_sign": {"agree": 8, "disagree": 1, "too_close_to_tell": 1}, "on_each_pair's_order": {"agree": 37, "disagree": 1, "too_close_to_tell": 7}}, "screened hybrid against HSE06": {"on_each_member's_sign": {"agree": 9, "disagree": 0, "too_close_to_tell": 1}, "on_each_pair's_order": {"agree": 41, "disagree": 0, "too_close_to_tell": 4}, "mean_difference": 0.065, "mean_absolute_difference_as_percent_of_the_mean_size": 13.3, "mean_absolute_difference_in_changes_between_members_as_percent_of_their_mean_size": 8.9}, "r²SCAN+rVV10 against HSE06": {"on_each_member's_sign": {"agree": 9, "disagree": 0, "too_close_to_tell": 1}, "on_each_pair's_order": {"agree": 40, "disagree": 0, "too_close_to_tell": 5}, "mean_difference": -0.007, "mean_absolute_difference_as_percent_of_the_mean_size": 8.5, "mean_absolute_difference_in_changes_between_members_as_percent_of_their_mean_size": 10.2}, "rev-vdW-DF2 against HSE06": {"on_each_member's_sign": {"agree": 8, "disagree": 0, "too_close_to_tell": 2}, "on_each_pair's_order": {"agree": 38, "disagree": 1, "too_close_to_tell": 6}, "mean_difference": -0.14, "mean_absolute_difference_as_percent_of_the_mean_size": 34.3, "mean_absolute_difference_in_changes_between_members_as_percent_of_their_mean_size": 26.7}}}]}